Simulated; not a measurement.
{"molecule": "HCHO", "what": "How formaldehyde ionises, takes up an electron and breaks into ions, in the gas", "formula": "CH2O", "about": "Each species is calculated as one molecule in vacuum, in its lowest form found. Molecules are chosen to fill series, and some have never been made.", "series": ["The ions of aldehydes and ketones, in the gas", "The ions of M(O)H2, in the gas", "The ions of C(O)X2, in the gas", "The ions of C(O)Hₙ, in the gas", "Ions by the loss of O from M(O)H2, in the gas", "Ions by the loss of O from C(O)X2, in the gas", "Ions by the loss of O from C(O)Hₙ, in the gas", "Ions by the loss of H from aldehydes and ketones, in the gas", "Ions by the loss of H from M(O)H2, in the gas", "Ions by the loss of X from C(O)X2, in the gas"], "method": {"program": "PySCF 2.15.1, with density fitting. Our own code converges most of its orbitals, by direct minimisation, moves the atoms, and does some of its sums in a faster order.", "structures": "Relaxed in ωB97X-D3(BJ) and def2-TZVP (def2-SVP on C and H past 12 atoms), with core potentials beyond Kr, and with diffuse s and p functions for an anion. Differences of its forces gave the harmonic vibrations. Hirshfeld's charges and spins rest on spherical, spin-restricted Hartree–Fock atoms in their ground configurations, with fractional fillings.", "search": "A neutral's shapes, conformers and spins were searched with the learned potential OrbMol-v2, and then with DFT. Each ion was relaxed in its likely spins, first in def2-SVP, from the neutral's structure, from forms that the potential proposed and, with up to 8 atoms, from stretched and bent ones. It's the lowest form that any start reached, even if its bonds changed. Other isomers weren't searched for, and may lie lower.", "energies": "Differences of single points on those structures, with all electrons and scalar relativity (X2C), in x2c-TZVPPall with diffuse s, p and d functions (on H, x2c-TZVPall with a diffuse s). Each electronic state is the lowest found in ωB97X-D3(BJ), and the other methods start from it. Open shells are unrestricted, and so is a singlet where that was found to lower it. The main method is ωB97M-V, whose VV10 term is added after convergence, and B2GP-PLYP is a double hybrid. Each species has the spin that is lowest in ωB97M-V, unless all three other functionals put another lower. PBE0, and r²SCAN more so, tend to spread a hole or an extra electron too widely, which makes such ions too stable. An anion counts only if it holds its electron, in ωB97M-V and at its own structure, since the energy of one that doesn't depends on the basis.", "CCSD(T)": "On BHandHLYP's determinant of the same state, in x2c-QZVPPall with diffuse s to f functions (on H, x2c-TZVPPall with diffuse s and p). The empty orbitals are cut to the natural ones with fillings over about 10⁻⁴, and MP2 adds the rest. The valence is correlated, with the outer core of groups 1 to 12 and the filled d shell of groups 13 and 14. It isn't extrapolated to a complete basis.", "shared_terms": "Every method's value includes the same spin–orbit shift, from two-component X2C with Boettger's screening, in a split-valence basis, with 30% exact and 70% non-collinear Slater exchange, whose spin part is scaled where a transition metal's spin would otherwise change. In tests that scaling itself lowered a state by up to 0.14 eV (2% of an ionisation energy), and which states had it isn't recorded. The shift can also miss much of a degenerate level's lowering, which matters most in small radicals of heavy metals. Adiabatic values and thresholds are for 0 K, with the same unscaled zero-point energies. Vertical ones have none. An affinity is positive where the anion lies below the neutral.", "neutrals_whose_search_was_refined_in_PBE0-D3(BJ)_in_dft": ["HCHO", "CH2"]}, "checks_against_measurements": ["On 58 measured vertical ionisation energies of main-group molecules (all closed-shell, and mostly halides, hydrides and organics), ωB97M-V is off by a mean of 0.14 eV (1.3%), which passes the limit of 3% that was set beforehand, as do its trends. Its mean signed error is -0.7%, and its largest is 0.64 eV. Its differences between related molecules are 8% off, and 123 of the 123 that are clearly not zero have the right sign. The other methods' mean errors are PBE0-D3(BJ) 2.6% on 58, r²SCAN-D4 3.9% on 58, B2GP-PLYP-D3(BJ) 1.5% on 58, CCSD(T) 0.8% on 57.", "On 34 measured adiabatic ionisation energies of main-group molecules (mostly small hydrides, halides and alkyls, and none of Ga, In, Sn or Zn), ωB97M-V is off by a mean of 0.16 eV (1.6%), which passes the limit of 3% that was set beforehand, as do its trends. Its mean signed error is -1.5%, and its largest is 0.49 eV. Its differences between related molecules are 6% off, and 62 of the 63 that are clearly not zero have the right sign. The other methods' mean errors are PBE0-D3(BJ) 2.0% on 52, r²SCAN-D4 2.6% on 52, B2GP-PLYP-D3(BJ) 1.4% on 52, CCSD(T) 0.7% on 52. Cases that ωB97M-V was probably fitted to don't count for it.", "On 16 measured thresholds of dissociative ionisation (of halomethanes, three hydrides and three carbonyls), ωB97M-V is off by a mean of 0.25 eV (2.1%), which passes the limit of 3% that was set beforehand, as do its trends. It had no case like this one, so this counts as unchecked.", "Vertical affinities and the other thresholds have no check of their own."], "check_of_the_search": "120 of these molecules, of up to 25 atoms, were drawn at random and calculated again from other starts, with twice the search. Of 63 main-group ones, 59 kept their ionisation energies and adiabatic affinity within 0.05 eV (about 0.5% of an ionisation energy), and in 1 a value changed by over 0.2 eV or only one search found the ion. Of 57 with a transition metal, 54 kept their ionisation energies and adiabatic affinity within 0.05 eV (about 0.5% of an ionisation energy), and in none a value changed by over 0.2 eV or only one search found the ion.", "check_in_a_second_code": "Psi4 1.11 repeated ωB97M-V's single points for 56 small molecules drawn at random, from its own first guess and with no search for the electronic state. Of 99 adiabatic ionisation energies and affinities, 88 agree within 0.02 eV (about 0.2% of an ionisation energy, or 1% of an affinity), and 9 differ by over 0.1 eV. In 8 of those Psi4's total energies are the higher, as they would be if it stopped in a higher state. The median difference is 0.3 meV. ", "doubts": ["Some of these results are doubtful; see the notes after them."], "ionisation": {"vertical_ionisation_energy": {"eV": {"ωB97M-V": 10.84, "PBE0-D3(BJ)": 10.76, "r²SCAN-D4": 10.67, "B2GP-PLYP-D3(BJ)": 10.93, "CCSD(T)": 10.94}, "agreement": "They agree on its sign, and span 0.27 eV (2% of ωB97M-V's).", "of_which_eV": {"spin–orbit": 0.0}}, "adiabatic_ionisation_energy": {"eV": {"ωB97M-V": 10.75, "PBE0-D3(BJ)": 10.67, "r²SCAN-D4": 10.58, "B2GP-PLYP-D3(BJ)": 10.84, "CCSD(T)": 10.85}, "agreement": "They agree on its sign, and span 0.27 eV (3% of ωB97M-V's).", "of_which_eV": {"zero-point": -0.07, "spin–orbit": 0.0}}, "the_ion's_relaxation_from_the_neutral's_structure_in_ωB97M-V_eV": -0.02, "the_orbital_that_is_emptied_in_ωB97M-V": {"percent_on": {"O 2p": 74, "H 1s": 22}, "rms_radius_Å": 1.2, "without_that_electron_it_is_a": "doublet"}}, "attachment": {"notes": ["At the neutral's structure, HCHO⁻ isn't bound in these calculations, so no vertical affinity is given.", "No form of HCHO⁻ was found that holds its electron and lies less than 1 eV above HCHO, in ωB97X-D3(BJ) and without zero-point energy."]}, "breaking": {"a_threshold_is": "The least energy that an electron has to bring, for two parts at rest in their lowest forms. An ion can appear later than that, since no barrier or rate of breaking is calculated, and attachment happens only at the molecule's resonances, which aren't calculated either. A negative threshold means that the step gives out energy. To break a bond into neutrals or an ion pair, an electron usually has to excite the molecule first, which can take several eV more than the energy given. Only the breaks that are listed were calculated, and another, such as one within a ligand or the loss of H2 or HX, may need less.", "breaks": [{"parts": [{"species": "CH2", "name": "methylene", "spins": {"CH2": "triplet", "CH2⁺": "doublet", "CH2⁻": "doublet"}, "in_ωB97M-V_eV": {"adiabatic ionisation energy": 10.28, "adiabatic electron affinity": 0.65}}, {"species": "O", "name": "oxygen atom", "spins": {"O": "triplet", "O⁺": "quartet", "O⁻": "doublet"}, "in_ωB97M-V_eV": {"adiabatic ionisation energy": 13.79, "adiabatic electron affinity": 1.47}}], "thresholds": [{"bond dissociation energy at 0 K": "HCHO → CH2 + O", "eV": {"ωB97M-V": 7.7, "PBE0-D3(BJ)": 7.49, "r²SCAN-D4": 7.39, "B2GP-PLYP-D3(BJ)": 7.55, "CCSD(T)": 7.62}, "agreement": "They agree on its sign, and span 0.31 eV (4% of ωB97M-V's).", "of_which_eV": {"zero-point": -0.26, "spin–orbit": 0.0}}, {"dissociative ionisation": "e⁻ + HCHO → CH2⁺ + O + 2 e⁻", "eV": {"ωB97M-V": 17.98, "PBE0-D3(BJ)": 17.96, "r²SCAN-D4": 17.99, "B2GP-PLYP-D3(BJ)": 17.81, "CCSD(T)": 17.96}, "agreement": "They agree on its sign, and span 0.18 eV (1% of ωB97M-V's).", "of_which_eV": {"zero-point": -0.29, "spin–orbit": 0.0}, "dissociation_energy_of_HCHO⁺_into_these_in_ωB97M-V_eV": 7.23}, {"dissociative ionisation": "e⁻ + HCHO → CH2 + O⁺ + 2 e⁻", "eV": {"ωB97M-V": 21.49, "PBE0-D3(BJ)": 21.31, "r²SCAN-D4": 21.08, "B2GP-PLYP-D3(BJ)": 21.2, "CCSD(T)": 21.12}, "agreement": "They agree on its sign, and span 0.41 eV (2% of ωB97M-V's).", "of_which_eV": {"zero-point": -0.26, "spin–orbit": 0.0}, "dissociation_energy_of_HCHO⁺_into_these_in_ωB97M-V_eV": 10.74}, {"dissociative attachment": "e⁻ + HCHO → CH2⁻ + O", "eV": {"ωB97M-V": 7.05, "PBE0-D3(BJ)": 6.94, "r²SCAN-D4": 6.86, "B2GP-PLYP-D3(BJ)": 7.0, "CCSD(T)": 6.98}, "agreement": "They agree on its sign, and span 0.19 eV (3% of ωB97M-V's).", "of_which_eV": {"zero-point": -0.3, "spin–orbit": 0.0}}, {"dissociative attachment": "e⁻ + HCHO → CH2 + O⁻", "eV": {"ωB97M-V": 6.23, "PBE0-D3(BJ)": 6.12, "r²SCAN-D4": 5.9, "B2GP-PLYP-D3(BJ)": 6.18, "CCSD(T)": 6.22}, "agreement": "They agree on its sign, and span 0.33 eV (5% of ωB97M-V's).", "of_which_eV": {"zero-point": -0.26, "spin–orbit": 0.0}}, {"ion pair": "e⁻ + HCHO → CH2⁺ + O⁻ + e⁻", "eV": {"ωB97M-V": 16.51, "PBE0-D3(BJ)": 16.6, "r²SCAN-D4": 16.5, "B2GP-PLYP-D3(BJ)": 16.43, "CCSD(T)": 16.56}, "agreement": "They agree on its sign, and span 0.17 eV (1% of ωB97M-V's).", "of_which_eV": {"zero-point": -0.29, "spin–orbit": 0.0}}]}, {"parts": [{"species": "HCO", "name": "formyl radical", "spins": {"HCO": "doublet", "HCO⁺": "singlet", "HCO⁻": "singlet"}, "in_ωB97M-V_eV": {"adiabatic ionisation energy": 8.2, "adiabatic electron affinity": 0.35}}, {"species": "H", "name": "hydrogen atom", "spins": {"H": "doublet", "H⁺": "singlet", "H⁻": "singlet"}, "in_ωB97M-V_eV": {"adiabatic ionisation energy": 13.45, "adiabatic electron affinity": 0.76}}], "thresholds": [{"bond dissociation energy at 0 K": "HCHO → HCO + H", "eV": {"ωB97M-V": 3.71, "PBE0-D3(BJ)": 3.61, "r²SCAN-D4": 3.56, "B2GP-PLYP-D3(BJ)": 3.62, "CCSD(T)": 3.73}, "agreement": "They agree on its sign, and span 0.17 eV (5% of ωB97M-V's).", "of_which_eV": {"zero-point": -0.37, "spin–orbit": 0.0}}, {"dissociative ionisation": "e⁻ + HCHO → HCO⁺ + H + 2 e⁻", "eV": {"ωB97M-V": 11.9, "PBE0-D3(BJ)": 12.01, "r²SCAN-D4": 12.01, "B2GP-PLYP-D3(BJ)": 11.81, "CCSD(T)": 11.85}, "agreement": "They agree on its sign, and span 0.20 eV (2% of ωB97M-V's).", "of_which_eV": {"zero-point": -0.28, "spin–orbit": 0.0}, "dissociation_energy_of_HCHO⁺_into_these_in_ωB97M-V_eV": 1.16}, {"dissociative ionisation": "e⁻ + HCHO → HCO + H⁺ + 2 e⁻", "eV": {"ωB97M-V": 17.16, "PBE0-D3(BJ)": 17.25, "r²SCAN-D4": 17.17, "B2GP-PLYP-D3(BJ)": 17.2, "CCSD(T)": 17.33}, "agreement": "They agree on its sign, and span 0.17 eV (1% of ωB97M-V's).", "of_which_eV": {"zero-point": -0.37, "spin–orbit": 0.0}, "dissociation_energy_of_HCHO⁺_into_these_in_ωB97M-V_eV": 6.41}, {"dissociative attachment": "e⁻ + HCHO → HCO⁻ + H", "eV": {"ωB97M-V": 3.36, "PBE0-D3(BJ)": 3.38, "r²SCAN-D4": 3.34, "B2GP-PLYP-D3(BJ)": 3.42, "CCSD(T)": 3.42}, "agreement": "They agree on its sign, and span 0.08 eV (2% of ωB97M-V's).", "of_which_eV": {"zero-point": -0.45, "spin–orbit": 0.0}}, {"dissociative attachment": "e⁻ + HCHO → HCO + H⁻", "eV": {"ωB97M-V": 2.95, "PBE0-D3(BJ)": 3.03, "r²SCAN-D4": 2.88, "B2GP-PLYP-D3(BJ)": 3.12, "CCSD(T)": 3.01}, "agreement": "They agree on its sign, and span 0.24 eV (8% of ωB97M-V's).", "of_which_eV": {"zero-point": -0.37, "spin–orbit": 0.0}}, {"ion pair": "e⁻ + HCHO → HCO⁺ + H⁻ + e⁻", "eV": {"ωB97M-V": 11.14, "PBE0-D3(BJ)": 11.43, "r²SCAN-D4": 11.33, "B2GP-PLYP-D3(BJ)": 11.3, "CCSD(T)": 11.13}, "agreement": "They agree on its sign, and span 0.30 eV (3% of ωB97M-V's).", "of_which_eV": {"zero-point": -0.28, "spin–orbit": 0.0}}]}], "notes": ["In ωB97M-V the lowest dissociative ionisation here is e⁻ + HCHO → HCO⁺ + H + 2 e⁻, at 11.90 eV. It's the lowest in the other methods too.", "In ωB97M-V the lowest dissociative attachment here is e⁻ + HCHO → HCO + H⁻, at 2.95 eV. It's the lowest in the other methods too."]}, "structures": [{"species": "HCHO", "spin": "singlet", "in_ωB97X-D3(BJ)": {"parts": [{"part": "C", "count": 1, "Hirshfeld_charge_e": 0.12}, {"part": "O", "count": 1, "distances_Å": {"C–O": 1.199}, "Hirshfeld_charge_e": -0.23}, {"part": "H", "count": 2, "distances_Å": {"C–H": 1.108}, "Hirshfeld_charge_e": 0.06}], "angles_degrees": {"H–C–H": [116], "H–C–O": [122]}, "zero_point_energy_eV": 0.732, "harmonic_wavenumbers_cm⁻¹": "1215 1273 1539 1850 2930 2994", "atoms_Å": "C 0.000 0.000 0.000; O 1.169 -0.200 -0.177; H -0.723 -0.829 0.126; H -0.418 1.025 0.047"}}, {"species": "HCHO⁺", "spin": "doublet", "⟨S²⟩_in_ωB97M-V": 0.76, "starts_relaxed": {"by the learned potential": 20, "by DFT": 8}, "in_ωB97X-D3(BJ)": {"parts": [{"part": "C", "count": 1, "Hirshfeld_charge_e": 0.37, "Hirshfeld_spin": 0.07}, {"part": "O", "count": 1, "distances_Å": {"C–O": 1.19}, "Hirshfeld_charge_e": 0.2, "Hirshfeld_spin": 0.74}, {"part": "H", "count": 2, "distances_Å": {"C–H": 1.118}, "Hirshfeld_charge_e": 0.21, "Hirshfeld_spin": 0.09}], "angles_degrees": {"H–C–H": [121], "H–C–O": [120]}, "zero_point_energy_eV": 0.66, "harmonic_wavenumbers_cm⁻¹": "845 1088 1264 1709 2820 2925", "atoms_Å": "C 0.000 0.000 0.000; O 0.825 0.857 0.040; H 0.133 -0.924 0.615; H -0.899 0.128 -0.652"}}], "notes_on_the_results": {"doubts": ["ωB97M-V is 0.37 eV from CCSD(T) for e⁻ + HCHO → CH2 + O⁺ + 2 e⁻, so the main value is unsure."]}, "run_times": ["ωB97X-D3(BJ) relaxations of a neutral species, with its vibrations, and its single points in four functionals and with spin–orbit coupling, and its ions at that structure, its Hartree–Fock orbitals and its dipole in small fields, in PySCF, 5 runs (1 to 4 atoms): 6 to 50 s each on 4 vCPUs (AMD EPYC).", "CCSD(T) in a quadruple-zeta basis, in PySCF, 14 runs (1 to 4 atoms): 4 to 28 s each on 4 vCPUs (AMD EPYC).", "search over the ions' shapes, conformers and spins, with the learned potential OrbMol-v2, 3 runs (3 to 4 atoms): 19 to 27 s each on 4 vCPUs (AMD EPYC).", "ωB97X-D3(BJ) relaxations of a cation, with its vibrations, and its single points in four functionals and with spin–orbit coupling, in PySCF, 5 runs (1 to 4 atoms): 4 to 230 s each on 4 vCPUs (AMD EPYC, Intel Xeon).", "ωB97X-D3(BJ) relaxations of an anion, in PySCF (4 atoms): 31 s on 4 vCPUs (AMD EPYC).", "ωB97X-D3(BJ) relaxations of an anion, with its vibrations, and its single points in four functionals and with spin–orbit coupling, in PySCF, 4 runs (1 to 3 atoms): 4 to 43 s each on 4 vCPUs (AMD EPYC).", "search over shapes, conformers and spins, with the learned potential OrbMol-v2 (3 atoms): 11 s on 4 vCPUs (AMD EPYC)."]}